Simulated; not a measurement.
{"formula": "BaZn2F7", "space_group": "Cmmm", "property": "orbital make-up of the electronic states", "method": {"name": "r²SCAN, with Löwdin's projections of the states", "program": "our DFT code", "known_error": "In our tests on 61 crystals, our DFT code and VASP agreed within 0.05 eV on a centre and 1 point on a share nine times in ten, but another choice of orbitals often changes a share by 10 to 60% of itself, and typically moves a centre by 0.1 eV, or by 0.3 for an early metal's d and 0.7 for a metal's p."}, "notes": ["Our DFT code projects the states on free atoms' orbitals, made orthogonal by Löwdin's method, and our own script averages over energy, so counts and shares are approximate.", "A shell's centre is the mean energy of the middle 80% of its filled states, over all its element's atoms, and its marks are the means around their 10% and 90% points. Its count includes its share of the bonds, so a formally empty shell has one too.", "What a shell has below the lowest energy that is counted, as in the 2s bands of N, O and F, is left out, so its count can be short.", "In our tests against measurement (in arXiv:1505.05245 and arXiv:2007.11150), r²SCAN put the d states of Zn and Cd 1.6 to 3.2 eV too high.", "Energies are from the Fermi level, and states are counted down to −12 eV, or −17 for Ba 5p and Zn 3d. A shell may have gaps between its marks, so its centre is a mean and needn't be a level. Weight in a distant band can pull a mark far out, and the centre too.", "Densities of states are of both spins, and are converged to about 5%, except beside narrow peaks and in dips. Those at the Fermi level are averaged over about 0.1 eV, so beside a steep edge they take in its tail.", "The rest of the states lies in shells that aren't named, such as most elements' outer s, or in no orbital, as between the atoms. Most metals' empty p shells aren't projected on, so their neighbours' counts and shares take in part of that weight.", "The empty d shell of Ba is projected on for the shares, and not for the counts.", "The d shell of Ba is wide enough to take in part of the neighbours' states, so its weight at the Fermi level can be too high.", "These states are calculated without spin–orbit coupling, which would split Ba 5p.", "The remaining notes are on the crystal's structure and ground state.", "r²SCAN can give a metal moments that are too large, or that the real one lacks, and can choose the wrong order."], "caution": "The crystal's structure or ground state is in some doubt; see the notes after the results.", "values": {"filled_shells": {"Ba 5p": {"electrons_per_atom": 6.0, "centre_eV": -9.22, "lower_mark_eV": -9.4, "upper_mark_eV": -8.1}, "Zn 3d": {"electrons_per_atom": 9.8, "centre_eV": -3.71, "lower_mark_eV": -4.9, "upper_mark_eV": -1.4}, "F 2p": {"electrons_per_atom": 5.7, "centre_eV": -2.11, "lower_mark_eV": -4.7, "upper_mark_eV": -0.7}}, "states_at_the_fermi_level_per_eV_per_atom": 0.38, "mean_states_per_eV_per_atom_in_ranges_from_the_fermi_level": {"−1.5 to 0 eV": 1.23, "−0.3 to 0 eV": 0.42, "0 to 0.3 eV": 0.31, "0 to 1.5 eV": 0.067}, "shares_at_the_fermi_level_percent": {"F 2p": 78, "Zn 3d": 21, "the rest": 1}, "states_at_the_fermi_level_per_eV_per_atom_of_its_element": {"Ba 5d": 0.004, "Zn 3d": 0.39, "F 2p": 0.43}}, "structure": {"cell": {"a": 6.426, "b": 10.471, "c": 3.901}, "sites": [["Ba", "2a", 0, 0, 0], ["Zn", "4j", 0, 0.3107, 0.5], ["F", "2c", 0.5, 0, 0.5], ["F", "4i", 0, 0.2959, 0], ["F", "8q", 0.1875, 0.1403, 0.5]], "relaxed_in": "r²SCAN", "starting_structure": "a calculated one from the Alexandria database"}, "ground_state": {"method": "r²SCAN", "program": "our DFT code", "energy_above_hull_meV_per_atom": 80, "magnetic_order": "ferromagnetic"}, "notes_on_the_results": {"notes": ["Within 1.5 eV of the Fermi level the density of states, per eV and atom and averaged over about 0.1 eV, is highest (2.25) at −1.25 eV. It stays above half of that from −2.12 to −0.93 eV, which reaches beyond those 1.5 eV. Within 1.5 eV of the Fermi level it is lowest (0.000) at the upper end of that range.", "The remaining notes are on the crystal's structure and ground state.", "The crystal lies 80 meV per atom above another structure of this formula, one built by analogy with a form of BaZnGaF₇, in space group P2_1/c.", "The crystal's carriers and moments are those of holes in its anions' p bands. A functional without exact exchange spreads such holes too far, and so can a hybrid on the same symmetric structure. A real crystal would probably trap them, on single anions or in bonds between two, and not be a magnetic metal."]}, "run_times": {"this_property": ["Our DFT code, r²SCAN single point with density of states, 2 runs (10 atoms, 441 k-points, 2,448-point k-mesh for the density of states, spin-polarised): 43 to 51 s each on 16 vCPUs (AMD EPYC).", "Of these, the runs added for the analysis of the shells (methods run: r²SCAN) used 11 vCPU-minutes.", "Of these, the runs added for the analysis of the Fermi level (methods run: r²SCAN) used 14 vCPU-minutes.", "A calculation may also rest on runs that weren't added for it."]}}